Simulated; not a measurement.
{"formula": "C11H17Br2N3Zn", "space_group": "P-1", "property": "band gap", "method": {"name": "HSE06, without phonons or spin–orbit coupling, but for the values that name the coupling", "program": "dft", "known_error": ""}, "notes": ["HSE06's band edges were sought on its k-mesh, at points where the ground state's bands lie at or near their edges, and where its own levels pointed to a narrower gap. So a place that symmetry doesn't fix is usually taken from those bands, and is only rough.", "Coordinates of k are in the reciprocal axes of the conventional cell."], "values": {"band_gap_eV": 3.53, "gap_type": "indirect", "valence_top_at": "zone-boundary point k = (0, 0, 0.5)", "conduction_bottom_at": "zone-boundary point k = (−0.5, 0.5, 0.5)", "least_direct_gap_eV": 3.59, "least_direct_gap_at": "near k = (−0.41, 0.26, 0.46)", "band_gap_with_spin_orbit_eV": 3.5}, "structure": {"cell": {"a": 7.49, "b": 8.925, "c": 11.738, "alpha": 98.19, "beta": 103.92, "gamma": 112.09}, "sites": [["N", "2i", 0.0638, 0.2141, 0.2663], ["N", "2i", 0.0711, 0.9341, 0.3135], ["N", "2i", 0.354, 0.2714, 0.1163], ["H", "2i", 0.0547, 0.6077, 0.7375], ["H", "2i", 0.027, 0.4053, 0.5779], ["H", "2i", 0.0097, 0.3318, 0.0625], ["H", "2i", 0.0686, 0.142, 0.9774], ["H", "2i", 0.1345, 0.5439, 0.1424], ["H", "2i", 0.1944, 0.8367, 0.6809], ["H", "2i", 0.2159, 0.7803, 0.3332], ["H", "2i", 0.2093, 0.4689, 0.3378], ["H", "2i", 0.254, 0.0651, 0.9685], ["H", "2i", 0.2743, 0.254, 0.9274], ["H", "2i", 0.3178, 0.3454, 0.5546], ["H", "2i", 0.3491, 0.0957, 0.6157], ["H", "2i", 0.3396, 0.616, 0.7781], ["H", "2i", 0.3884, 0.5022, 0.0794], ["H", "2i", 0.3826, 0.6118, 0.9336], ["H", "2i", 0.4123, 0.8017, 0.8927], ["H", "2i", 0.4496, 0.5045, 0.2344], ["Zn", "2i", 0.2801, 0.119, 0.2468], ["C", "2i", 0.0486, 0.3011, 0.6058], ["C", "2i", 0.0793, 0.8756, 0.6982], ["C", "2i", 0.0828, 0.0311, 0.6715], ["C", "2i", 0.0882, 0.8021, 0.3458], ["C", "2i", 0.0829, 0.3798, 0.2575], ["C", "2i", 0.1312, 0.4206, 0.1442], ["C", "2i", 0.2095, 0.2672, 0.5923], ["C", "2i", 0.2275, 0.1289, 0.6257], ["C", "2i", 0.2294, 0.1772, 0.9898], ["C", "2i", 0.3388, 0.4326, 0.1447], ["C", "2i", 0.4314, 0.6871, 0.8713], ["Br", "2i", 0.3534, 0.8959, 0.1439], ["Br", "2i", 0.4313, 0.7145, 0.5709]], "relaxed_in": "r²SCAN+rVV10", "starting_structure": "a measured one from the Crystallography Open Database"}, "ground_state": {"method": "r²SCAN+rVV10", "program": "dft", "energy_above_hull_meV_per_atom": 161, "band_gap_eV": 2.51, "magnetic_order": "none"}, "notes_on_the_results": {"notes": ["The gap with spin–orbit coupling is HSE06's, less the 0.03 eV that the coupling takes from the gap in r²SCAN on this structure.", "The remaining notes are on the crystal's structure and ground state.", "Its volume ends 6% smaller than in the measured structure from which it began. The calculation leaves out thermal and zero-point expansion."]}, "run_times": {"this_property": ["HSE06 single point with band energies (68 atoms, 18 k-points, bands at 7 k-points): 53 s on 32 vCPUs (Intel Xeon).", "r²SCAN single point, 2 runs (68 atoms): 15 s (18 k-points) and 38 s (60 k-points) on 16 vCPUs.", "r²SCAN single point with band energies, 3 runs (68 atoms, 18 k-points): from 8 s (bands at 15 k-points) to 21 s (bands at 96 k-points) on 16 vCPUs (AMD EPYC), summing to 42 s.", "r²SCAN+SOC single point with band energies (68 atoms, 18 k-points, with a search for the band edges over many further k-points): 20 s on 16 vCPUs (AMD EPYC).", "Together these used 59 vCPU-minutes.", "Of these, the runs added for a study of the band edges with spin–orbit coupling (methods run: r²SCAN, r²SCAN+SOC) used 31 vCPU-minutes.", "A calculation may also rest on runs that weren't added for it."]}}